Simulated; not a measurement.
{"formula": "Sr3MgO", "space_group": "Pm-3m", "property": "optical response and colour of a metal", "method": {"name": "r²SCAN+rVV10", "program": "dft", "known_error": "In our tests on 21 metals, its reflectance near 633 nm missed the measured one by 4 percentage points in the median, but by 19 to 28 in copper, TiN and AuAl₂, and in an earlier test by 38 in VN."}, "notes": ["The spectrum is that of independent particles, without local fields or spin–orbit coupling. The free electrons' damping isn't calculated, but taken as 0.1 eV. The transitions between bands are smeared by 0.1 eV, and their lifetimes, which would smooth peaks and dips, are left out.", "A reflectance is a flat surface's at normal incidence, and the colour is that of its mirror reflection in daylight. They and ε are means over polarisations. The film is free-standing and has that mean ε, and the sunlight is AM1.5G. The sphere is far smaller than the wavelength, and a value for a range is a mean over photon energy. The dip is the lowest clear local minimum from 390 to 750 nm, and its place is only rough.", "These are the figures of the magnetic order that is given, and can change much with that order. The plasma energy and colour can be far off if the moments are false.", "The lowest plasmon is taken as the first energy at which ε₁ rises through zero with an ε₂ under 2, or under 5 if that zero is sharp. The strongest peak of energy loss can lie far higher."], "caution": "The crystal's structure or ground state is in some doubt; see the notes after the results.", "structure": {"cell": {"a": 5.282}, "sites": [["Sr", "3c", 0, 0.5, 0.5], ["Mg", "1a", 0, 0, 0], ["O", "1b", 0.5, 0.5, 0.5]], "relaxed_in": "r²SCAN+rVV10", "starting_structure": "a calculated one from the Alexandria database"}, "values": {"unscreened_plasma_energy_of_free_electrons_eV": 3.08, "lowest_plasmon_eV": 4.23, "interband_onset_eV": null, "width_of_clear_window_above_plasmon_eV": 0.0, "reflectance_percent": {"450 nm": 45, "550 nm": 36, "633 nm": 37, "650 nm": 37}, "permittivity_at_633_nm": {"ε1": 0.58, "ε2": 8.0}, "dip_in_reflectance": {"wavelength_nm": 740, "reflectance_percent": 34}, "interband_ε2": {"0.5 eV": 37, "0.75 eV": 15, "1 eV": 7.8, "1.25 eV": 6.9, "1.5 eV": 6.5, "2 eV": 7.6, "3 eV": 5.8, "5 eV": 2.0}, "colour_CIELAB": {"L*": 67, "a*": 4, "b*": -9, "C*": 10}, "sunlight_absorbed_by_an_opaque_piece_percent": 53, "daylight_through_a_10_nm_film_percent": 48, "absorption_of_a_small_sphere_in_water_um2_per_um3": {"400 to 700 nm": 30, "700 to 1350 nm": 16}, "mean_interband_ε2_from_800_to_2500_nm": 12}, "ground_state": {"method": "r²SCAN+rVV10", "program": "dft", "energy_above_hull_meV_per_atom": 68, "magnetic_order": "ferromagnetic", "kind_of_order_is_decided_in_this_method": false}, "notes_on_the_results": {"notes": ["The mean ε₁ first rises through zero at 1.54 eV, but with an ε₂ of 6.8 that is too damped to count as a plasmon. The lowest zero that is sharp, or has little loss, is the plasmon at 4.23 eV.", "Up to 8 eV, the mean ε₂ of the transitions between bands has local peaks of 9.1 at 2.7 eV, 2.6 at 4.7 eV and 2.4 at 6.2 eV. It is already over 1 at 0.3 eV, the lowest energy that is looked at, so no onset is given. It is over 1 at the plasmon, so no clear window, in which it would stay under 1, opens there.", "Between 0.5 and 5 eV, a small sphere of it in water absorbs with its most prominent peak at 3.68 eV, where its cross-section for each volume is 116 μm² per μm³ and ε is −2.1 + 2.6i. The sphere's plasmon needs ε₁ near −3.5 and a small ε₂.", "The remaining notes are on the crystal's structure and ground state.", "The magnetic order is undecided, since the lowest states are too close to rank with confidence. DFT often gives a metal weak moments that the real one lacks, so this one's may not be real."]}, "run_times": {"this_property": ["r²SCAN+rVV10 single point with independent-particle optics (5 atoms, 686 k-points, 56 empty bands, spin-polarised): 4.9 min on 4 vCPUs (AMD EPYC)."]}}